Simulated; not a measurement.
{"formula": "Ca13Rh2", "space_group": "P-1", "property": "plasma frequency and Fermi velocity", "method": {"name": "r²SCAN", "program": "The DFT code and BoltzTraP2 26.3.1", "known_error": "In our tests on 28 metals, its plasma frequencies missed the measured ones by 13% in the median and were mostly too high, most of all in the magnets Fe and FeSn, at 1.7 and 2.6 times the measured."}, "notes": ["BoltzTraP2 interpolated the bands from 12002 irreducible k-points. The sums over the Fermi surface are at 300 K, without spin–orbit coupling. The plasma frequency is Drude's, unscreened. All electrons are taken to have one mean free path λ, which isn't calculated. Correlations that make electrons heavier are left out."], "values": {"plasma_frequency_eV": 2.67, "rms_fermi_velocity_1e5_m_per_s": 3.43, "resistivity_times_mean_free_path_1e-16_ohm_m2": 25.7, "lowest_plasma_frequency_eV": 2.49, "highest_plasma_frequency_eV": 2.85, "resistivity_times_mean_free_path_along_best_axis_1e-16_ohm_m2": 24.0, "resistivity_times_mean_free_path_along_worst_axis_1e-16_ohm_m2": 27.9}, "structure": {"cell": {"a": 6.852, "b": 8.876, "c": 10.484, "alpha": 65.03, "beta": 83.72, "gamma": 82.32}, "sites": [["Ca", "1a", 0, 0, 0], ["Ca", "2i", 0.0814, 0.8505, 0.6933], ["Ca", "2i", 0.147, 0.6958, 0.3833], ["Ca", "2i", 0.2305, 0.5403, 0.0763], ["Ca", "2i", 0.3052, 0.3799, 0.7685], ["Ca", "2i", 0.38, 0.2285, 0.4659], ["Ca", "2i", 0.4645, 0.0734, 0.1559], ["Rh", "2i", 0.1935, 0.1147, 0.7309]], "relaxed_in": "r²SCAN", "starting_structure": "a calculated one from the Alexandria database"}, "ground_state": {"method": "r²SCAN", "program": "dft", "energy_above_hull_meV_per_atom": 6, "magnetic_order": "none"}, "notes_on_the_results": {"notes": ["The plasma frequency is 2.85 eV at 23° from the normal to the ac plane, 2.66 at 15° from the normal to the bc plane and 2.49 at 8° from [011], with a root mean square of 2.67. On their own k-mesh, these sums have 0.88 states per eV and atom at the Fermi level.", "The resistivity times λ is 24.0 × 10⁻¹⁶ Ω m² at 22° from the normal to the ac plane, 25.5 at 13° from a and 27.9 at 19° from c, with a harmonic mean of 25.7."]}, "run_times": {"this_property": ["r²SCAN single point with band energies, 23 runs (15 atoms, 96 k-points): from 26 s (bands at 74 k-points) to 3.0 min (bands at 1,081 k-points) on 16 vCPUs, summing to 31 min.", "BoltzTraP2, band interpolation and Boltzmann transport, 4 runs (15 atoms): from 3 s (10 bands, 74 irreducible k-points) to 11 s (11 bands, 1,568 irreducible k-points) on 4 vCPUs (AMD EPYC), summing to 21 s.", "BoltzTraP2, band interpolation and Boltzmann transport, 2 runs (15 atoms, 11 bands): 34 s (4,324 irreducible k-points) and 6.0 min (12,002 irreducible k-points) on 32 vCPUs (AMD EPYC).", "Together these used 12 vCPU-hours."]}}